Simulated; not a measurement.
{"material": "amorphous SiO₂/largely crystalline HfO₂ with an oxide layer of Li, at 10.9×10¹⁴ cations/cm²", "family": "thinner and thicker dipole layers between amorphous silica and largely crystalline hafnia", "design": {"dopant": "Li", "codopant": null, "share": 50, "cations": 12}, "added_cations_1e14_per_cm2": {"Li": 10.88}, "method": "Learned potentials made this structure. NEP89 quenched the two films, and PET-MAD relaxed them, and then, with every mass set to 25 u, melted the middle of the stack at 5000 K, held it at 3200 K for 4.5 ps, cooled it to 1400 K in 9 ps and then to 100 K, and relaxed it. r²SCAN at 500 eV (PAW, Γ point, dipole correction) then relaxed it for up to 12 steps, towards 0.12 eV/Å. Atoms tagged 0 stayed where the potentials put them, and those tagged 2 moved as one body. The undoped stacks' and crystalline oxides' values were calculated beforehand in the DFT code, with the same PAW files. A threshold shift is the vacuum step of a blank, which is the same stack with a layer of HfO₂, less this stack's. The blank's layer has as many cations as this one. What HSE06 adds to the blank is taken from a blank with eight. No cell was tested for whether bonds still join the silica to the hafnia.", "check_against_measurements": "At this dose the method failed its check. With La, Al and Y, mean shifts from the blank were 0.37 V off, where predicting no shift gives 0.29, though the three came out in the measured order. From the stack with no layer, which wasn't the check's zero, they were 0.20 V off. The measured values were interpolated or scaled from other doses, and the other elements and quantities are unchecked at this one. No measured shift was compared for Li.", "limits": "There is no silicon channel, gate metal or fixed charge, and the layer was put at the interface by hand. The potentials have no explicit long-range electrostatics. PET-MAD's energies favour large dipoles more than r²SCAN's do, so it probably exaggerates differences between layers. The slab's free faces can set its gap. The melt's height is fixed by an assumed volume for each oxide, which the added thickness mostly repeats.", "note": "This is one small glass. Its step scatters from glass to glass by 0.6 to 1.2 V, depending on the layer, so only the mean of many is a prediction. A state's shares are as the DFT code divides it among the atoms, and another division would give other shares.", "zero_of_the_shifts": "The blank only adds HfO₂ to HfO₂, which should shift nothing, yet its vacuum step lies 0.41 ± 0.05 V from that of the stack with no layer, for an unknown cause. So the zero of these shifts is unsure by about that much, and those from the blank were mostly more negative than the measured ones.", "threshold_shift_of_all_cells_V": {"mean": -1.073, "standard_error": 0.085, "cells": 125, "mean_from_the_stack_with_no_layer": -0.671}, "r2SCAN": {"vacuum_step_hafnia_less_silica_eV": 0.562, "slab_gap_eV": 3.42, "highest_filled_state_shares": {"O": 0.96, "Si": 0.0, "Hf": 0.04, "Li": 0.0}, "lowest_empty_state_shares": {"O": 0.63, "Si": 0.2, "Hf": 0.13, "Li": 0.04}, "threshold_shift_V": -2.649, "largest_force_left_eV_per_angstrom": 0.096, "dopants": {"Li": {"effective_coordination_number": 3.23, "oxygen_bond_angstrom": 1.958, "share_of_its_oxygens_on_Si": 0.69, "share_of_its_oxygens_on_Hf": 0.5}}, "Si_O_Si_bridges": 40, "oxygens_on_one_Si": 16, "O_O_bonds": 0}, "structure_from_the_learned_potentials": {"cell_angstrom": [10.5, 10.5, 28.0], "elements": "O O Si O Si O O O O O Si Si O O O O O O O Si O O Si O O O O O Si O O O O Si O Si O Si O O Si O O O Si O O O Si O Si Si Si Si Si O O O O O O O O O Si Si Si Si O Si O Si O O O Hf O O O O O O O Hf Hf O O O O O Hf Hf O O O O O O Hf Hf O O Hf O Hf O O Hf Hf O Hf Hf O O Hf O Hf O O Hf O O O O O O Hf O Hf O O Hf O O O Hf O Hf Hf O O Hf Hf O O Li O Li O Li Li Li Li Li Li O Li Li O Li O Li", "tags": "111011001000011111000100110010101011101010011011010000000011000001111111212212121112222111212211112111111221122112221222212122221122111211222112111111111111111111", "positions_angstrom": [[6.066, 4.779, 13.051], [10.326, 4.23, 9.679], [1.681, 0.631, 9.556], [2.556, 7.418, 8.787], [10.292, 9.099, 13.276], [7.199, 2.319, 13.093], [2.048, 0.667, 7.96], [3.734, 3.728, 6.027], [1.656, 9.534, 9.915], [0.396, 8.59, 7.743], [4.088, 7.032, 8.437], [5.14, 9.681, 6.908], [4.251, 5.845, 7.35], [0.626, 9.873, 14.416], [3.96, 3.406, 14.101], [6.764, 8.148, 15.146], [0.389, 7.32, 10.179], [2.687, 6.888, 11.477], [7.866, 5.01, 7.638], [4.957, 4.532, 6.711], [5.914, 10.472, 8.11], [8.446, 9.969, 9.546], [1.022, 4.642, 8.6], [4.654, 8.32, 7.647], [8.315, 1.415, 11.049], [6.028, 9.101, 10.132], [7.579, 8.41, 7.938], [7.849, 2.363, 8.377], [8.368, 8.312, 15.465], [9.134, 9.117, 5.866], [9.499, 1.657, 14.061], [1.551, 3.405, 7.689], [6.884, 4.378, 9.968], [1.189, 8.236, 9.091], [6.9, 10.209, 12.416], [1.064, 6.909, 11.615], [4.539, 9.252, 12.366], [7.139, 3.821, 8.457], [6.548, 7.502, 12.026], [9.204, 5.132, 5.495], [3.338, 5.659, 10.64], [6.347, 9.361, 5.832], [3.873, 10.435, 6.235], [2.312, 4.975, 9.578], [5.991, 8.98, 11.769], [7.524, 7.031, 5.751], [8.777, 5.744, 11.412], [0.072, 1.02, 9.847], [2.306, 0.413, 6.377], [2.739, 1.378, 10.447], [7.704, 5.474, 6.089], [7.001, 9.549, 8.933], [0.225, 5.644, 5.882], [2.143, 3.384, 6.147], [7.676, 8.526, 6.313], [5.615, 3.677, 7.928], [6.231, 4.824, 5.683], [2.024, 1.841, 5.643], [4.623, 6.37, 9.852], [9.893, 9.889, 11.893], [0.423, 7.21, 5.426], [0.58, 5.734, 7.476], [1.295, 9.807, 5.711], [1.266, 4.502, 5.318], [0.193, 8.676, 6.151], [8.707, 2.925, 13.466], [9.937, 4.648, 11.273], [9.346, 0.248, 10.649], [9.56, 3.344, 12.104], [6.901, 1.283, 11.882], [5.596, 1.546, 10.993], [4.434, 4.693, 13.332], [9.152, 7.009, 20.848], [3.932, 4.573, 11.676], [7.403, 9.762, 22.621], [5.656, 8.473, 22.241], [5.688, 9.932, 17.393], [2.157, 4.489, 20.658], [5.559, 5.023, 16.129], [3.907, 2.079, 22.68], [10.407, 8.394, 18.461], [3.034, 3.593, 17.396], [3.983, 5.491, 19.087], [9.159, 3.231, 22.246], [0.404, 0.645, 21.147], [5.661, 4.481, 20.661], [0.408, 2.079, 22.675], [8.914, 7.006, 16.266], [1.395, 1.713, 15.959], [7.413, 0.625, 19.06], [9.154, 8.474, 22.24], [9.141, 6.714, 18.302], [3.9, 9.764, 22.616], [7.404, 7.322, 22.668], [3.847, 1.073, 19.073], [4.09, 6.153, 13.943], [3.948, 8.582, 15.182], [7.384, 5.836, 19.054], [7.404, 5.89, 21.141], [5.544, 1.332, 18.075], [9.144, 4.641, 17.533], [3.884, 8.413, 19.172], [5.795, 8.594, 18.791], [9.24, 1.575, 17.262], [2.02, 8.534, 18.593], [3.902, 7.324, 22.667], [3.905, 4.519, 22.613], [9.119, 10.048, 18.471], [10.207, 0.817, 15.623], [0.4, 9.765, 22.612], [3.903, 5.892, 21.141], [6.844, 5.644, 11.47], [6.348, 3.138, 18.019], [7.409, 2.077, 22.682], [3.905, 0.645, 21.153], [0.406, 4.52, 22.609], [5.137, 7.038, 15.592], [5.658, 9.732, 20.663], [2.155, 7.012, 20.843], [5.659, 3.228, 22.248], [2.158, 1.76, 20.859], [0.874, 3.163, 18.539], [5.654, 7.006, 20.851], [0.342, 0.566, 19.04], [2.152, 9.735, 20.658], [9.157, 4.484, 20.658], [2.158, 3.231, 22.244], [5.658, 1.756, 20.866], [2.282, 1.678, 17.786], [2.178, 6.832, 17.518], [9.155, 1.76, 20.862], [7.406, 0.643, 21.154], [0.328, 5.84, 19.108], [0.802, 7.903, 12.82], [0.734, 5.362, 11.925], [2.154, 8.476, 22.237], [7.864, 8.368, 18.641], [5.746, 5.026, 18.21], [0.404, 5.894, 21.136], [7.409, 4.518, 22.616], [9.149, 9.735, 20.661], [9.443, 3.089, 18.589], [2.135, 5.02, 18.444], [0.405, 7.324, 22.663], [4.188, 1.487, 16.532], [9.17, 5.149, 15.755], [8.905, 9.668, 16.279], [2.996, 2.057, 14.964], [2.22, 9.967, 17.257], [5.378, 9.555, 14.286], [3.982, 2.624, 11.069], [6.041, 1.7, 9.053], [2.087, 8.987, 15.557], [9.363, 2.476, 9.354], [4.36, 3.492, 16.042], [8.993, 8.435, 13.954], [3.524, 7.891, 13.238], [4.011, 9.996, 16.54], [5.529, 7.064, 17.532], [4.028, 0.188, 11.182], [8.515, 4.131, 14.451], [6.718, 4.211, 14.821]]}, "structure_after_r2SCAN": {"cell_angstrom": [10.5, 10.5, 28.0], "elements": "O O Si O Si O O O O O Si Si O O O O O O O Si O O Si O O O O O Si O O O O Si O Si O Si O O Si O O O Si O O O Si O Si Si Si Si Si O O O O O O O O O Si Si Si Si O Si O Si O O O Hf O O O O O O O Hf Hf O O O O O Hf Hf O O O O O O Hf Hf O O Hf O Hf O O Hf Hf O Hf Hf O O Hf O Hf O O Hf O O O O O O Hf O Hf O O Hf O O O Hf O Hf Hf O O Hf Hf O O Li O Li O Li Li Li Li Li Li O Li Li O Li O Li", "tags": "111011001000011111000100110010101011101010011011010000000011000001111111212212121112222111212211112111111221122112221222212122221122111211222112111111111111111111", "positions_angstrom": [[5.988, 4.74, 13.055], [10.288, 4.295, 9.637], [1.657, 0.648, 9.553], [2.556, 7.418, 8.787], [10.242, 9.115, 13.221], [7.175, 2.283, 13.087], [2.048, 0.667, 7.96], [3.734, 3.728, 6.027], [1.644, 9.547, 9.9], [0.396, 8.59, 7.743], [4.088, 7.032, 8.437], [5.14, 9.681, 6.908], [4.251, 5.845, 7.35], [0.541, 9.904, 14.362], [3.753, 3.447, 13.997], [6.62, 8.263, 15.005], [0.376, 7.327, 10.164], [2.648, 6.893, 11.452], [7.866, 5.01, 7.638], [4.957, 4.532, 6.711], [5.914, 10.472, 8.11], [8.456, 9.979, 9.493], [1.022, 4.642, 8.6], [4.654, 8.32, 7.647], [8.269, 1.375, 11.024], [6.058, 9.072, 10.131], [7.579, 8.41, 7.938], [7.849, 2.363, 8.377], [8.22, 8.436, 15.304], [9.134, 9.117, 5.866], [9.587, 1.822, 13.913], [1.551, 3.405, 7.689], [6.895, 4.37, 9.97], [1.189, 8.236, 9.091], [6.869, 10.178, 12.414], [1.031, 6.912, 11.609], [4.475, 9.285, 12.304], [7.139, 3.821, 8.457], [6.425, 7.463, 12.035], [9.204, 5.132, 5.495], [3.318, 5.674, 10.622], [6.347, 9.361, 5.832], [3.873, 10.435, 6.235], [2.303, 4.979, 9.562], [5.939, 8.966, 11.772], [7.524, 7.031, 5.751], [8.716, 5.875, 11.329], [0.051, 1.05, 9.816], [2.306, 0.413, 6.377], [2.705, 1.405, 10.444], [7.704, 5.474, 6.089], [7.001, 9.549, 8.933], [0.225, 5.644, 5.882], [2.143, 3.384, 6.147], [7.676, 8.526, 6.313], [5.615, 3.677, 7.928], [6.231, 4.824, 5.683], [2.024, 1.841, 5.643], [4.617, 6.378, 9.846], [9.917, 9.889, 11.818], [0.423, 7.21, 5.426], [0.58, 5.734, 7.476], [1.295, 9.807, 5.711], [1.266, 4.502, 5.318], [0.193, 8.676, 6.151], [8.649, 3.0, 13.359], [9.847, 4.749, 11.201], [9.338, 0.251, 10.604], [9.372, 3.416, 11.92], [6.871, 1.244, 11.885], [5.563, 1.521, 11.0], [4.346, 4.717, 13.299], [9.012, 7.146, 20.648], [3.914, 4.579, 11.625], [7.263, 9.899, 22.421], [5.515, 8.61, 22.041], [5.512, 10.024, 17.294], [2.017, 4.626, 20.458], [5.396, 5.043, 16.034], [3.766, 2.216, 22.48], [10.271, 8.529, 18.253], [2.801, 3.527, 17.307], [3.824, 5.535, 18.878], [9.019, 3.367, 22.046], [0.264, 0.782, 20.947], [5.52, 4.618, 20.461], [0.268, 2.216, 22.474], [8.782, 7.145, 16.095], [1.324, 1.705, 15.962], [7.302, 0.744, 18.869], [9.013, 8.611, 22.04], [9.022, 6.851, 18.124], [3.76, 9.9, 22.415], [7.264, 7.458, 22.468], [3.724, 1.253, 18.826], [4.006, 6.196, 13.846], [3.833, 8.634, 15.096], [7.281, 5.944, 18.876], [7.264, 6.027, 20.941], [5.465, 1.48, 17.83], [9.033, 4.816, 17.287], [3.751, 8.408, 19.078], [5.645, 8.685, 18.657], [9.107, 1.69, 17.072], [1.904, 8.527, 18.45], [3.762, 7.46, 22.467], [3.764, 4.656, 22.413], [8.961, 10.155, 18.288], [10.13, 0.905, 15.503], [0.26, 9.902, 22.412], [3.763, 6.029, 20.941], [6.786, 5.624, 11.498], [6.509, 3.256, 17.992], [7.268, 2.214, 22.482], [3.765, 0.782, 20.953], [0.266, 4.657, 22.409], [5.016, 7.1, 15.5], [5.518, 9.869, 20.463], [2.015, 7.149, 20.643], [5.519, 3.364, 22.048], [2.017, 1.896, 20.659], [0.555, 3.285, 18.482], [5.514, 7.143, 20.651], [0.24, 0.677, 18.835], [2.012, 9.872, 20.457], [9.017, 4.621, 20.458], [2.017, 3.368, 22.044], [5.518, 1.893, 20.666], [1.895, 1.711, 17.91], [2.062, 6.886, 17.27], [9.015, 1.897, 20.662], [7.266, 0.779, 20.954], [0.222, 6.013, 18.912], [0.754, 7.898, 12.816], [0.659, 5.373, 11.91], [2.013, 8.612, 22.037], [7.724, 8.488, 18.46], [5.643, 5.097, 18.103], [0.264, 6.031, 20.936], [7.269, 4.655, 22.416], [9.008, 9.872, 20.461], [9.074, 3.268, 18.376], [1.971, 5.056, 18.253], [0.265, 7.461, 22.463], [4.505, 1.65, 16.139], [9.1, 5.348, 15.533], [8.736, 9.8, 16.092], [2.964, 2.04, 14.963], [2.134, 10.011, 17.193], [5.294, 9.679, 14.338], [3.93, 2.625, 11.181], [6.016, 1.704, 9.086], [1.99, 8.884, 15.561], [9.257, 2.536, 9.531], [4.148, 3.579, 15.924], [8.882, 8.496, 13.804], [3.44, 7.964, 13.208], [3.872, 10.172, 16.409], [5.446, 7.119, 17.409], [3.981, 0.219, 11.189], [8.429, 4.253, 14.277], [6.643, 4.154, 14.865]]}, "run_times": ["melt and quench of 2 cells with the learned potential PET-MAD, 64 runs (162 atoms): 2,382 to 5,534 s each on 4 vCPUs (AMD EPYC, Intel Xeon).", "r²SCAN relaxation, 125 runs (162 atoms): 84 to 815 s each on 16 vCPUs (AMD EPYC, Intel Xeon).", "HSE06 single point, 4 runs (162 atoms): 413 to 590 s each on 16 vCPUs (AMD EPYC)."]}